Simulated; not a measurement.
{"formula": "In3Ga12Al", "space_group": "P4/mmm", "property": "electric field gradients and quadrupole couplings", "method": {"name": "r²SCAN", "program": "dft", "known_error": "In our tests on 74 crystals, 83 quadrupole couplings of various elements lay typically 10% from the measured ones, and within 25% four times in five, though small ones can be far off."}, "notes": ["The gradients are for atoms at rest. Vzz is the tensor's principal value of largest size. A coupling is the size of eQVzz/h, for the isotope's tabulated quadrupole moment Q (Stone, IAEA, INDC(NDS)-0833, 2021). A site's number counts its element's sites in the structure's order.", "Spin–orbit coupling is left out, which can move the gradients at and beside In. In our tests it moved some heavy elements' by next to nothing, and Bi's in Bi₂Se₃ by over half."], "caution": "Some of these results are doubtful; see the notes after them.", "values": {"sites": {"In1": {"Vzz_1e21_V_per_m2": 5.11, "asymmetry": 0.0, "isotope": "115In", "quadrupole_coupling_size_MHz": 95.4, "highest_NQR_line_MHz": 15.9}, "In2": {"Vzz_1e21_V_per_m2": 2.75, "asymmetry": 0.0, "isotope": "115In", "quadrupole_coupling_size_MHz": 51.3, "highest_NQR_line_MHz": 8.55}, "Ga1": {"Vzz_1e21_V_per_m2": 4.98, "asymmetry": 0.0, "isotope": "69Ga", "quadrupole_coupling_size_MHz": 20.6, "highest_NQR_line_MHz": 10.3}, "Ga2": {"Vzz_1e21_V_per_m2": 2.82, "asymmetry": 0.0, "isotope": "69Ga", "quadrupole_coupling_size_MHz": 11.7, "highest_NQR_line_MHz": 5.84}, "Ga3": {"Vzz_1e21_V_per_m2": 0.42, "asymmetry": 0.0, "isotope": "69Ga", "quadrupole_coupling_size_MHz": 1.72, "highest_NQR_line_MHz": 0.859}, "Ga4": {"Vzz_1e21_V_per_m2": 4.19, "asymmetry": 0.28, "isotope": "69Ga", "quadrupole_coupling_size_MHz": 17.3, "highest_NQR_line_MHz": 8.77}, "Ga5": {"Vzz_1e21_V_per_m2": -1.09, "asymmetry": 0.78, "isotope": "69Ga", "quadrupole_coupling_size_MHz": 4.51, "highest_NQR_line_MHz": 2.48}, "Al": {"Vzz_1e21_V_per_m2": 0.17, "asymmetry": 0.0, "Vzz_axis": "along c", "isotope": "27Al", "quadrupole_coupling_size_MHz": 0.59, "highest_NQR_line_MHz": 0.177}}}, "structure": {"cell": {"a": 3.972, "c": 19.984}, "sites": [["In", "1a", 0, 0, 0], ["In", "2g", 0, 0, 0.2392], ["Ga", "1c", 0.5, 0.5, 0], ["Ga", "1d", 0.5, 0.5, 0.5], ["Ga", "2h", 0.5, 0.5, 0.2926], ["Ga", "4i", 0, 0.5, 0.1217], ["Ga", "4i", 0, 0.5, 0.3933], ["Al", "1b", 0, 0, 0.5]], "relaxed_in": "r²SCAN", "starting_structure": "a calculated one from the Alexandria database"}, "ground_state": {"method": "r²SCAN", "program": "dft", "energy_above_hull_meV_per_atom": 122, "magnetic_order": "none"}, "notes_on_the_results": {"notes": ["At Al, a coarser mesh of k-points changes the gradient by 19%.", "By Löwdin's projections, Al's p orbital along the axis of Vzz holds 0.60 electrons, and the two across it 0.60 each on average. These counts move charge from anions to cations, so they compare only between sites with like neighbours, and to about 0.03 electron. In our tests an imbalance of under 0.2 electron followed the gradient poorly.", "At In1, In2, Ga1, Ga2, Ga3, Ga4 and Ga5, a coarser mesh of k-points may change the gradient by up to a quarter, or by 0.04 × 10²¹ V/m² where it is small.", "The remaining notes are on the crystal's structure and ground state.", "The crystal's relaxation moved far from the starting structure."]}, "run_times": {"this_property": ["r²SCAN single point with electric field gradients (16 atoms, 576 k-points): 9 s on 16 vCPUs (AMD EPYC).", "r²SCAN single point with electric field gradients (16 atoms, 324 k-points): 49 s on 4 vCPUs (Intel Xeon).", "r²SCAN single point (16 atoms, 324 k-points): 67 s on 4 vCPUs (Intel Xeon).", "Together these used 10 vCPU-minutes."]}}